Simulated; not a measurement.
{"step": "Mo(PhEt)2* + O* → Mo(cyclo[C(CHCH3)CHCHCHCHCH])(PhEt)* + OH*", "abbreviations": {"PhEt": "ethylbenzene, C8H10"}, "face": "Mo(111)", "about": "Part of a network of reactions for the thermal atomic layer deposition of Mo on itself. The slab was cut from the crystal at rev-vdW-DF2's lattice (a = 3.149 Å), and is 9.7 Å thick, with its lowest 50% of atoms held. In rev-vdW-DF2 its surface energy is 8% above that of the lowest face that was tried, (110). In rev-vdW-DF2's tests of this slab with Cl, CO and an adatom, a finer k-mesh than the energies' moved an energy of adsorption by up to 0.03 eV (1.5%), a wider cell (where the site was the same) by 0.010 eV (0.6%), and more held layers by 0.06 eV (3.7%), where the percentages are of those energies' mean size.", "method": "Plane-wave PAW DFT in our DFT code. rev-vdW-DF2 made the structures and vibrations, from starts that learned potentials proposed, and r²SCAN+rVV10, optB88-vdW and RPBE are single points on those structures. optB88-vdW is close kin to rev-vdW-DF2, so their agreement shows little, and RPBE has no dispersion, so it binds large fragments too weakly. A star marks what is adsorbed. Each fragment is alone in its cell on a clean face, where a film that grows is crowded and rough. Energies are electronic, with no zero-point energy unless they say so. The slab is Mo108, with its lowest 54 atoms held, in a cell of 1.55 nm² by 27.5 Å, with a dipole correction. Its k-mesh is 2×2 shifted for structures and 2×2 shifted for energies, which are extrapolated from a Gaussian smearing of 0.2 eV. Each energy had a search for lower electronic states. rev-vdW-DF2's also tested for a magnet, and the other methods have spin only where it found one. Wavenumbers are with the slab held still, so by the reduced mass the stretch of a bond to one of its atoms is too low, by up to about half where that atom is much the lighter. Reactants and products are each at their lowest found, and apart, from runs that aren't among those timed here. For a metal complex that any cycle doses, a whole silane, H2, O2, O3 and N2O, that is only among the forms in which it lands from the gas. Atoms count as bonded within 1.22 times the sum of their covalent radii plus 0.1 Å, and hollows of different stacking aren't told apart.", "search": "The learned potential PET-MAD began 18 scans and 40 guesses with the bonds half made, and refined the lowest, which it also tried at 24 other places. Another learned potential climbed from 32 copies of the lowest tops. DFT tried 2 of the lowest paths, and a lower one may exist. Moves between sites and conformers are taken to be faster than the step. One calculator jumped between all these structures, which is the likely cause of any warning on its trajectory's energy.", "known_errors": ["Against 15 barriers of small molecules on Ru, Rh, Ir and NiAl, derived from measurements (three are those of functionals that match molecular beams, one of them RPBE), the mean absolute error was 0.41 eV (46% of the mean size) in rev-vdW-DF2, 0.50 (55%) in r²SCAN+rVV10, 0.35 (39%) in optB88-vdW and 0.16 (18%) in RPBE. On average rev-vdW-DF2 put the 7 from the gas 0.56 eV (77%) too low, the 5 splittings on the surface 0.29 eV (31%) too low and the 3 recombinations 0.28 eV (22%) too high. In rev-vdW-DF2, 29 differences between them of over 0.2 eV (0.87 on average) were 58% off, and 86% had the right sign. So rev-vdW-DF2 missed our pass mark (0.2 eV and 25%, with differences under 50% off and 85% right in sign). RPBE met it. Trends between faces are barely tested. No measured case had a halogen, a precursor or a large ligand, or was on Mo or a silicide.", "In all 26 whole reactions that were checked against tabulated enthalpies (of metal halides, carbonyls and RuO₄), all four methods put the way from the gaseous precursor to the film too far uphill, by a mean 1.6 to 1.9 eV a molecule (47% to 57% of the mean size). Their spread doesn't show this error, and how it's shared among the steps is unknown.", "A random 162 steps were searched again on PET-MAD alone, about three times as hard and from another seed. In rev-vdW-DF2 its top was over 0.1 eV lower (about 14% of a typical barrier) in 24, and that much higher in 11. Only 10 of the lower ones were converged saddles that lead to the products, and those were at most 0.5 eV lower.", "As a test of the program alone, VASP made r²SCAN+rVV10 single points on the same structures for 1099 steps of smaller fragments without spin. Its barriers differed from our DFT code's by a mean 0.004 eV (0.6% of their mean size), and by at most 0.03."], "outcome": "The top is a saddle that was converged on DFT's forces, with a negative curvature along its mode. DFT relaxations from its two sides gave the structures before and after it. Those could stop at 0.05 eV/Å, so either may be a shelf and no true minimum.", "top_above_the_reactants_eV": {"rev-vdW-DF2": 0.71, "r²SCAN+rVV10": 0.67, "optB88-vdW": 0.8, "RPBE": 0.71, "range": "0.13 eV, 18% of their mean size (0.13 eV without RPBE)"}, "reaction_energy_eV": {"rev-vdW-DF2": -2.72, "r²SCAN+rVV10": -3.04, "optB88-vdW": -2.51, "RPBE": -2.46, "range": "0.58 eV, 22% of their mean size (0.53 eV without RPBE)", "signs": "agree"}, "rates": {"about": "By transition-state theory, at kT/h over the highest in free energy of the top and the two sides, with no tunnelling, diffusion or count of equivalent paths. Where two fragments meet, a constant is per site, and is to be multiplied by both coverages. The adsorbate's atoms vibrate harmonically on a rigid slab, with imaginary modes and those under 50 cm⁻¹ raised to that, which understates the entropy of what is loosely bound.", "°C": [200, 300, 400], "forward": {"rev-vdW-DF2_zero_point_change_to_the_top_eV": -0.16, "rev-vdW-DF2_prefactor_over_the_top_at_300_°C_per_s": "8.8e+11", "log10_rate_constant_per_s": {"rev-vdW-DF2": [6.1, 7.1, 7.9], "r²SCAN+rVV10": [6.5, 7.5, 8.1], "optB88-vdW": [5.2, 6.3, 7.2], "RPBE": [6.1, 7.1, 7.8], "range": [1.3, 1.2, 0.9], "range_without_RPBE": [1.3, 1.2, 0.9]}}, "backward": {"rev-vdW-DF2_zero_point_change_to_the_top_eV": -0.09, "rev-vdW-DF2_prefactor_over_the_top_at_300_°C_per_s": "3.5e+12", "log10_rate_constant_per_s": {"rev-vdW-DF2": [-22.9, -16.8, -12.5], "r²SCAN+rVV10": [-25.9, -19.3, -14.6], "optB88-vdW": [-21.6, -15.7, -11.6], "RPBE": [-20.2, -14.5, -10.6], "range": [5.7, 4.8, 4.0], "range_without_RPBE": [4.3, 3.6, 3.0]}}}, "in_rev-vdW-DF2": {"apart": {"Mo(PhEt)2*": "Mo to 4 Mo; C to 1 Mo (×4); H to 1 Mo (×2); C to 2 Mo (×2)", "O*": "O to 4 Mo", "Mo(cyclo[C(CHCH3)CHCHCHCHCH])(PhEt)*": "Mo to 7 Mo; C to 1 Mo (×6); C to 2 Mo (×5); H to 1 Mo", "OH*": "O to 2 Mo"}, "along_the_path": {"before": {"eV_against_the_top_on_the_structures_mesh": -0.79, "parting_C6–H8_Å": 1.16, "forming_H8–O38_Å": 3.37, "bonded": "Mo to 3 Mo; C to 1 Mo (×5); H to 1 Mo (×2); C to 2 Mo (×2); O to 2 Mo"}, "top": {"eV_against_the_top_on_the_structures_mesh": 0.0, "parting_C6–H8_Å": 1.44, "forming_H8–O38_Å": 1.3, "bonded": "Mo to 4 Mo; C to 1 Mo (×5); C to 2 Mo (×2); H to 1 Mo; O to 2 Mo"}, "after": {"eV_against_the_top_on_the_structures_mesh": -0.49, "parting_C6–H8_Å": 2.18, "forming_H8–O38_Å": 0.98, "bonded": "Mo to 4 Mo; C to 1 Mo (×6); H to 1 Mo (×2); C to 2 Mo (×2); O to 2 Mo"}}, "at_the_top": {"bonds_to_the_slab_Å": {"Mo1–Mo(s)": [2.76, 2.99, 3.08, 3.42], "C6–Mo(s)": [2.33], "C9–Mo(s)": [2.43], "C14–Mo(s)": [2.24], "C16–Mo(s)": [2.34, 2.35], "C18–Mo(s)": [2.39, 2.48], "C28–Mo(s)": [2.42], "H29–Mo(s)": [2.02], "C30–Mo(s)": [2.66], "O38–Mo(s)": [2.0, 2.06]}, "own_bonds_Å": {"C2–C6": 1.52, "C6–C9": 1.47, "Mo1–C10": 2.52, "C9–C10": 1.43, "Mo1–C12": 2.23, "C10–C12": 1.43, "Mo1–C14": 2.69, "C12–C14": 1.44, "C14–C16": 1.53, "C9–C18": 1.44, "C16–C18": 1.49, "C20–C24": 1.52, "Mo1–C27": 2.37, "C24–C27": 1.51, "Mo1–C28": 2.28, "C27–C28": 1.44, "C28–H29": 1.16, "Mo1–C30": 2.23, "C28–C30": 1.45, "Mo1–C32": 2.33, "C30–C32": 1.43, "Mo1–C34": 2.36, "C32–C34": 1.41, "Mo1–C36": 2.35, "C27–C36": 1.41, "C34–C36": 1.42}, "bader_charge_e": -2.08, "bader_charges_e": {"Mo1": 0.78, "C2": -0.03, "C6": -0.26, "C9": -0.08, "C10": -0.12, "C12": -0.15, "C14": -0.27, "C16": -0.3, "C18": -0.24, "C20": 0.02, "C24": 0.04, "C27": -0.09, "C28": -0.29, "C30": -0.23, "C32": -0.1, "C34": -0.09, "C36": -0.11, "O38": -1.1}, "work_function_eV": {"clean": 4.27, "with_it": 3.32}, "d_band_centre_of_the_bonded_atoms_when_clean_eV": -0.14, "largest_move_of_a_slab_atom_Å": 0.22, "wavenumbers_cm-1": "1456i 45 51 63 84 104 117 124 129 135 147 154 173 197 231 235 242 248 271 284 309 313 326 343 348 374 406 421 431 448 477 497 522 533 567 572 582 598 612 693 709 734 737 743 777 792 800 825 839 854 860 870 887 910 944 958 963 964 986 990 994 1015 1051 1054 1066 1094 1104 1114 1142 1144 1165 1198 1209 1223 1250 1255 1280 1288 1294 1337 1339 1353 1354 1359 1370 1380 1384 1409 1419 1422 1433 1436 1444 1460 1484 2224 2571 2681 2699 2855 2900 2907 2920 2954 2975 2984 2989 3002 3013 3043 3071 3074 3083 3092", "structure_Å": "Mo1 0.00 0.00 2.05; C2 -5.23 3.11 2.57; H3 -5.47 4.17 2.72; H4 -5.82 2.80 1.66; H5 -5.65 2.50 3.39; C6 -3.73 2.90 2.44; H7 -3.17 3.44 3.21; H8 -3.00 3.79 1.58; C9 -3.29 1.49 2.34; C10 -2.08 1.10 2.97; H11 -1.67 1.84 3.66; C12 -1.84 -0.28 3.27; H13 -1.61 -0.60 4.29; C14 -2.36 -1.25 2.34; H15 -2.34 -2.29 2.70; C16 -3.65 -0.89 1.60; H17 -4.42 -1.67 1.77; C18 -4.16 0.49 1.76; H19 -5.22 0.57 2.01; C20 1.49 -3.55 3.37; H21 0.60 -3.50 2.72; H22 1.97 -4.52 3.23; H23 1.16 -3.48 4.42; C24 2.46 -2.43 3.01; H25 2.88 -2.65 2.00; H26 3.34 -2.45 3.67; C27 1.89 -1.03 3.05; C28 2.28 -0.06 2.07; H29 3.24 -0.20 1.44; C30 1.81 1.31 2.13; H31 2.24 2.05 1.43; C32 1.02 1.72 3.25; H33 0.71 2.77 3.34; C34 0.64 0.76 4.20; H35 -0.05 1.04 5.00; C36 1.02 -0.61 4.08; H37 0.64 -1.33 4.80; O38 -2.01 4.56 1.22; Mo(s) 0.25 -0.23 -0.69; Mo(s) 2.40 -1.44 0.09; Mo(s) 0.35 2.25 0.12; Mo(s) -1.91 -1.52 0.17; Mo(s) -4.14 2.32 0.21; Mo(s) -4.09 -0.23 -0.61; Mo(s) -1.90 3.61 -0.61; Mo(s) -1.94 6.19 0.07"}}, "notes": ["Whatever has over nine atoms other than H is in a wider cell than the rest. Each energy is taken against its own cell's clean slab."], "doubts": ["Some of these results are doubtful; see the notes after them."], "notes_on_the_results": {"doubts": ["Mo(PhEt)2* has a ring that lies on the slab, and holds its Mo by only one carbon, so it's well on the way to splitting.", "Mo(cyclo[C(CHCH3)CHCHCHCHCH])(PhEt)* has a ring that lies on the slab, and holds its Mo by only one carbon, so it's well on the way to splitting."]}, "run_times": ["a search for a fragment's poses with the learned potential PET-MAD (145 atoms): 2,066 s on 16 vCPUs (AMD EPYC).", "a search for a step's saddles with the learned potential PET-MAD (146 atoms): 3,482 s on 16 vCPUs (AMD EPYC).", "rev-vdW-DF2 search for a saddle and its ends in our DFT code, with the learned potential PET-MAD choosing the steps, 2 runs (146 atoms): 4,346 to 5,758 s each on 16 vCPUs (Intel Xeon).", "rev-vdW-DF2 relaxation of a slab in our DFT code (108 atoms): 110 s on 16 vCPUs (AMD EPYC).", "rev-vdW-DF2 single point on a slab in our DFT code, with a search for lower electronic states, 3 runs (108 to 146 atoms): 54 to 739 s each on 16 vCPUs (AMD EPYC).", "r²SCAN+rVV10 single point on a slab in our DFT code, with a search for lower electronic states, 2 runs (108 to 146 atoms): 330 to 388 s each on 16 vCPUs (AMD EPYC, Intel Xeon).", "optB88-vdW single point on a slab in our DFT code, with a search for lower electronic states, 2 runs (108 to 146 atoms): 64 to 92 s each on 16 vCPUs (AMD EPYC).", "RPBE single point on a slab in our DFT code, with a search for lower electronic states, 2 runs (108 to 146 atoms): 70 to 84 s each on 16 vCPUs (AMD EPYC).", "searches for saddles and their ends with a learned potential, and not DFT (146 atoms): 27 s on one shared H100.", "rev-vdW-DF2 force constants of an adsorbate by finite differences in our DFT code, 7 runs (146 atoms): 1,262 to 4,109 s each on 16 vCPUs (AMD EPYC, Intel Xeon)."]}